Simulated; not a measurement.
{"formula": "C8H9NO6", "space_group": "Pc", "property": "effective masses", "method": {"name": "r²SCAN+rVV10 without spin–orbit coupling or phonons, as the bare bands' conductivity masses, averaged over each edge's carriers at 300 K", "program": "The DFT code and BoltzTraP2 26.3.1"}, "notes": ["A carrier's mass is the harmonic mean over directions.", "The distance to the next band is the least at one k-point, among the states within 0.1 eV of the edge.", "Values are capped at 50 mₑ. A heavier mass is only rough, and the interpolation's noise can make it far too light.", "Coordinates of k are in the reciprocal axes of the conventional cell.", "The remaining notes are on the crystal's structure and ground state.", "In a crystal of molecules, the gap in r²SCAN+rVV10 was typically 35 to 45% narrower than by G₀W₀ in our tests."], "caution": "Some of these results are doubtful; see the notes after them.", "structure": {"cell": {"a": 5.689, "b": 5.157, "c": 15.403, "beta": 95.73}, "sites": [["C", "2a", 0, 0.0064, 0], ["C", "2a", 0.0631, 0.2896, 0.3847], ["C", "2a", 0.1311, 0.065, 0.4319], ["C", "2a", 0.2485, 0.373, 0.6751], ["C", "2a", 0.4978, 0.3075, 0.7149], ["C", "2a", 0.5329, 0.012, 0.7162], ["C", "2a", 0.7439, 0.3515, 0.473], ["C", "2a", 0.8704, 0.4315, 0.4059], ["H", "2a", 0.0435, 0.1743, 0.0409], ["H", "2a", 0.1629, 0.3518, 0.3323], ["H", "2a", 0.3794, 0.0142, 0.8609], ["H", "2a", 0.5101, 0.3777, 0.7823], ["H", "2a", 0.592, 0.4513, 0.494], ["H", "2a", 0.6394, 0.3852, 0.1613], ["H", "2a", 0.7225, 0.077, 0.5691], ["H", "2a", 0.8204, 0.3926, 0.8705], ["H", "2a", 0.9235, 0.3451, 0.6979], ["O", "2a", 0.087, 0.2889, 0.7241], ["O", "2a", 0.2098, 0.4908, 0.607], ["O", "2a", 0.3144, 0.0809, 0.9156], ["O", "2a", 0.4716, 0.1142, 0.2793], ["O", "2a", 0.621, 0.0851, 0.1516], ["O", "2a", 0.6665, 0.4211, 0.6668], ["N", "2a", 0.8138, 0.1365, 0.5169]], "relaxed_in": "r²SCAN+rVV10", "starting_structure": "a measured one from the Crystallography Open Database"}, "values": {"electron_mass_mₑ": 2.8, "electron_masses_by_direction_mₑ": {"along b": 1.4, "along a": 3.4, "normal to the ab plane": 27}, "electron_density_of_states_mass_mₑ": 3.4, "effective_density_of_conduction_states_at_300_K_per_cm3": 1.5e+20, "conduction_bottom_at": "zone-boundary point k = (0, 0.5, 0)", "distance_to_the_next_conduction_band_eV": 0.0, "hole_mass_mₑ": 3.9, "hole_masses_by_direction_mₑ": {"along b": 2.0, "along a": 3.8, "normal to the ab plane": "over 50"}, "hole_density_of_states_mass_mₑ": 5.5, "effective_density_of_valence_states_at_300_K_per_cm3": 3.2e+20, "valence_top_at": "zone-boundary point k = (0, 0.5, 0)", "distance_to_the_next_valence_band_eV": 0.0}, "ground_state": {"method": "r²SCAN+rVV10", "program": "dft", "energy_above_hull_meV_per_atom": 186, "magnetic_order": "none"}, "notes_on_the_results": {"notes": ["Holes, whose edge lies at the zone-boundary point k = (0, 0.5, 0): 1.99 mₑ along b, 3.83 along a and 910 normal to the ab plane, with a harmonic mean of 3.92. Their density-of-states mass, with all bands and valleys, is 5.51 mₑ. Two bands meet at the edge, to within 5 meV.", "The remaining notes are on the crystal's structure and ground state.", "Its volume ends 8% smaller than in the measured structure from which it began. The calculation leaves out thermal and zero-point expansion."], "on_the_method": {"known_error": "We have no test on crystals of molecules or on bands as narrow as its holes', whose masses depend strongly on the functional, and whose real carriers often hop as small polarons."}}, "run_times": {"this_property": ["r²SCAN+rVV10 single point with band energies, 6 runs (48 atoms, 24 k-points): from 10 s (bands at 1 k-point) to 85 s (bands at 320 k-points) on 16 vCPUs (Intel Xeon), summing to 4.7 min.", "BoltzTraP2, band interpolation and Boltzmann transport (48 atoms, 6 bands, 304 irreducible k-points): 3 s on 4 vCPUs (Intel Xeon).", "Together these used 75 vCPU-minutes."]}}